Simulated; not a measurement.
{"formula": "EuHfP2", "space_group": "R-3m", "property": "band gap", "method": {"name": "HSE06, without phonons or spin–orbit coupling", "program": "dft", "known_error": "In our tests HSE06 closed several narrow gaps, of up to 0.3 eV, and an optical one of 0.75 eV. A zero can also be false where the real crystal has a lower symmetry."}, "notes": ["The run keeps the crystal's symmetry, so it could miss a gap that needs orbitals or charges to order.", "The remaining notes are on the crystal's structure and ground state.", "r²SCAN can make the volume of a compound of divalent Eu 5% too small.", "r²SCAN can choose the wrong magnetic order in a metal."], "caution": "The crystal's structure or ground state is in some doubt; see the notes after the results.", "values": {"band_gap_eV": 0.0}, "structure": {"cell": {"a": 3.869, "c": 19.772}, "sites": [["Eu", "3a", 0, 0, 0], ["Hf", "3b", 0, 0, 0.5], ["P", "6c", 0, 0, 0.2399]], "relaxed_in": "r²SCAN", "starting_structure": "a calculated one, made by putting other elements into a structure from the Materials Project or the Crystallography Open Database and relaxing it with the learned potential PET-OMat"}, "ground_state": {"method": "r²SCAN", "program": "dft", "energy_above_hull_meV_per_atom": 0, "band_gap_eV": 0.0, "band_gap_with_spin_orbit_eV": 0.0, "magnetic_order": "antiferromagnetic"}, "notes_on_the_results": {"notes": ["The remaining notes are on the crystal's structure and ground state.", "r²SCAN puts europium's filled 4f states too high, which often closes a gap. In that functional the crystal's electrons nearly fill whole bands, so the real one may well be a semiconductor.", "Spin–orbit coupling takes the ground state's density of states at the Fermi level from 0.48 to 0.78 per eV per atom. So large a change may come from a sharp peak, and is then unreliable."]}, "run_times": {"this_property": ["HSE06 single point with band energies, 2 runs (8 atoms, 98 k-points, bands at 4 k-points, spin-polarised): 93 s to 1.8 min each on 16 vCPUs (Intel Xeon).", "PBEsol+U single point, 2 runs (8 atoms, 16 k-points, spin-polarised): 8 to 9 s each on 4 vCPUs (Intel Xeon).", "PBEsol+U search for the lowest filling of the orbitals (8 atoms, 16 k-points, spin-polarised, light settings): 11 s on 4 vCPUs (Intel Xeon).", "Together these used 55 vCPU-minutes."]}}